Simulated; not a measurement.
{"formula": "Th4PdPt3", "space_group": "Pmm2", "property": "plasma frequency and Fermi velocity", "method": {"name": "r²SCAN", "program": "The DFT code and BoltzTraP2 26.3.1", "known_error": "In our tests on 28 metals, its plasma frequencies missed the measured ones by 13% in the median and were mostly too high, most of all in the magnets Fe and FeSn, at 1.7 and 2.6 times the measured."}, "notes": ["BoltzTraP2 interpolated the bands from 195 irreducible k-points. The sums over the Fermi surface are at 300 K, without spin–orbit coupling. The plasma frequency is Drude's, unscreened. All electrons are taken to have one mean free path λ, which isn't calculated. Correlations that make electrons heavier are left out."], "structure": {"cell": {"a": 3.926, "b": 4.46, "c": 11.274}, "sites": [["Th", "1a", 0, 0, 0], ["Th", "1b", 0, 0.5, 0.2703], ["Th", "1c", 0.5, 0, 0.497], ["Th", "1d", 0.5, 0.5, 0.7695], ["Pd", "1a", 0, 0, 0.7259], ["Pt", "1b", 0, 0.5, 0.5395], ["Pt", "1c", 0.5, 0, 0.2298], ["Pt", "1d", 0.5, 0.5, 0.0364]], "relaxed_in": "r²SCAN", "starting_structure": "a calculated one from the Alexandria database"}, "values": {"plasma_frequency_eV": 4.5, "rms_fermi_velocity_1e5_m_per_s": 5.63, "resistivity_times_mean_free_path_1e-16_ohm_m2": 14.5, "lowest_plasma_frequency_eV": 3.82, "highest_plasma_frequency_eV": 4.9, "resistivity_times_mean_free_path_along_best_axis_1e-16_ohm_m2": 12.5, "resistivity_times_mean_free_path_along_worst_axis_1e-16_ohm_m2": 19.4}, "ground_state": {"method": "r²SCAN", "program": "dft", "energy_above_hull_meV_per_atom": 0, "magnetic_order": "none"}, "notes_on_the_results": {"notes": ["The plasma frequency is 4.90 eV along a, 4.69 along b and 3.82 along c, with a root mean square of 4.50. On their own k-mesh, these sums have 0.60 states per eV and atom at the Fermi level.", "The resistivity times λ is 12.5 × 10⁻¹⁶ Ω m² along a, 13.2 along b and 19.4 along c, with a harmonic mean of 14.5."]}, "run_times": {"this_property": ["r²SCAN single point with band energies (8 atoms, 240 k-points, bands at 80 k-points): 23 s on 4 vCPUs (AMD EPYC).", "r²SCAN single point with band energies, 2 runs (8 atoms, 240 k-points): 9 s (bands at 195 k-points) and 19 s (bands at 320 k-points) on 16 vCPUs (AMD EPYC).", "BoltzTraP2, band interpolation and Boltzmann transport, 2 runs (8 atoms, 8 bands): 5 s (195 irreducible k-points) and 6 s (80 irreducible k-points) on 4 vCPUs (Intel Xeon).", "Together these used 9.7 vCPU-minutes."]}}